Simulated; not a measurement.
{"formula": "Ba6SbAs2P", "space_group": "P2_1/c", "property": "orbital make-up of the electronic states", "method": {"name": "r²SCAN+rVV10, with Löwdin's projections of the states", "program": "our DFT code", "known_error": "In our tests on 61 crystals, our DFT code and VASP agreed within 0.05 eV on a centre and 1 point on a share nine times in ten, but another choice of orbitals often changes a share by 10 to 60% of itself, and typically moves a centre by 0.1 eV, or by 0.3 for an early metal's d and 0.7 for a metal's p."}, "notes": ["Our DFT code projects the states on free atoms' orbitals, made orthogonal by Löwdin's method, and our own script averages over energy, so counts and shares are approximate.", "A shell's centre is the mean energy of the middle 80% of its filled states, over all its element's atoms, and its marks are the means around their 10% and 90% points. Its count includes its share of the bonds, so a formally empty shell has one too.", "Energies are from the valence-band top, and states are counted down to −17 eV. A shell may have gaps between its marks, so its centre is a mean and needn't be a level. Weight in a distant band can pull a mark far out, and the centre too.", "The shares of the highest filled and the lowest empty state are means over any states that are degenerate with them. Those within 0.3 eV can differ, since a flatter band nearby can outweigh that state.", "The empty d shell of Ba is projected on for the shares, and not for the counts.", "The d shell of Ba is wide enough to take in part of the neighbours' states, so its weight in the filled states can be too high.", "These states are calculated without spin–orbit coupling, which would split Ba 5p and Sb 5p.", "The remaining notes are on the crystal's structure and ground state.", "Without spin–orbit coupling, a narrow gap in r²SCAN+rVV10 of a compound of Sb, Te, Hg or Tl can be too wide as well as too narrow."], "caution": "Some of these results are doubtful; see the notes after them.", "values": {"filled_shells": {"Ba 5p": {"electrons_per_atom": 6.0, "centre_eV": -13.16, "lower_mark_eV": -13.5, "upper_mark_eV": -12.8}, "Sb 5s": {"electrons_per_atom": 1.8, "centre_eV": -7.46, "lower_mark_eV": -8.3, "upper_mark_eV": -7.4}, "Sb 5p": {"electrons_per_atom": 5.0, "centre_eV": -0.66, "lower_mark_eV": -1.6, "upper_mark_eV": -0.2}, "As 4s": {"electrons_per_atom": 1.8, "centre_eV": -8.66, "lower_mark_eV": -9.4, "upper_mark_eV": -8.5}, "As 4p": {"electrons_per_atom": 4.9, "centre_eV": -0.67, "lower_mark_eV": -1.4, "upper_mark_eV": -0.2}, "P 3p": {"electrons_per_atom": 5.0, "centre_eV": -0.87, "lower_mark_eV": -1.7, "upper_mark_eV": -0.3}}, "shares_within_0.3_eV_of_the_valence_band_top_percent": {"As 4p": 33, "Sb 5p": 30, "Ba 5d": 22, "P 3p": 10, "the rest": 5}, "shares_within_0.3_eV_of_the_conduction_band_bottom_percent": {"Ba 5d": 36, "As 4s": 6, "As 4p": 5, "Sb 5s": 3, "Sb 5p": 2, "P 3p": 1, "the rest": 47}, "shares_of_the_highest_filled_state_percent": {"P 3p": 36, "Sb 5p": 36, "Ba 5d": 11, "As 4p": 9, "the rest": 8}, "shares_of_the_lowest_empty_state_percent": {"Ba 5d": 27, "As 4s": 8, "Sb 5s": 4, "As 4p": 3, "the rest": 58}}, "structure": {"cell": {"a": 8.301, "b": 8.781, "c": 13.963, "beta": 123.76}, "sites": [["Ba", "4e", 0.1312, 0.1635, 0.4525], ["Ba", "4e", 0.2125, 0.7028, 0.3936], ["Ba", "4e", 0.4184, 0.1034, 0.2604], ["Sb", "2a", 0, 0, 0], ["As", "4e", 0.2086, 0.0659, 0.7257], ["P", "2d", 0.5, 0, 0.5]], "relaxed_in": "r²SCAN+rVV10", "starting_structure": "a calculated one from the Alexandria database"}, "ground_state": {"method": "r²SCAN+rVV10", "program": "our DFT code", "energy_above_hull_meV_per_atom": 97, "magnetic_order": "none"}, "notes_on_the_results": {"notes": ["The highest energy at which Ba 5p holds most of the states is −12.85 eV, and the next band begins 3.95 eV above that.", "The rest of the states lies in shells that aren't named, such as most elements' outer s, or in no orbital, as between the atoms. At the conduction-band bottom it is so large that the named shells are a poor description. Most metals' empty p shells aren't projected on, so their neighbours' counts and shares take in part of that weight."]}, "run_times": {"this_property": ["Our DFT code, r²SCAN+rVV10 single point with density of states, 2 runs (20 atoms, 3×3×3 k-mesh, 245-point k-mesh for the density of states): 1.8 to 1.9 min each on 16 vCPUs (AMD EPYC).", "Of these, the runs added for the analysis of the shells (methods run: r²SCAN+rVV10) used 28 vCPU-minutes.", "Of these, the runs added for the analysis of the band edges (methods run: r²SCAN+rVV10) used 30 vCPU-minutes.", "A calculation may also rest on runs that weren't added for it."]}}